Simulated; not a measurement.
{"molecule": "Ti(NMe2)4", "what": "How tetrakis(dimethylamido)titanium (TDMAT) ionises, takes up an electron and breaks into ions, in the gas", "formula": "C8H24N4Ti", "ligands": {"NMe2": "dimethylamido"}, "about": "Each species is calculated as one molecule in vacuum, in its lowest form found. Molecules are chosen to fill series, and some have never been made.", "series": ["The ions of M(NMe2)4, in the gas", "The ions of Ti(NMe2)3X, in the gas", "The ions of TiX4, in the gas", "The ions of Ti(vinyl)₄₋ₙ(NMe2)ₙ, in the gas", "The ions of Ti(SiH3)₄₋ₙ(NMe2)ₙ, in the gas", "The ions of TiF₄₋ₙ(NMe2)ₙ, in the gas", "The ions of TiCl₄₋ₙ(NMe2)ₙ, in the gas", "The ions of Ti(NCO)₄₋ₙ(NMe2)ₙ, in the gas", "The ions of Ti(NH2)₄₋ₙ(NMe2)ₙ, in the gas", "The ions of Ti(NHMe)₄₋ₙ(NMe2)ₙ, in the gas", "The ions of Ti(NMe2)ₙ, in the gas", "The ions of Ti(NMe2)₄₋ₙ(OH)ₙ, in the gas", "The ions of Ti(NMe2)₄₋ₙ(SMe)ₙ, in the gas", "Ions by the loss of NMe2 from M(NMe2)4, in the gas", "Ions by the loss of NMe2 from Ti(NMe2)3X, in the gas", "Ions by the loss of X from Ti(NMe2)3X, in the gas", "Ions by the loss of X from TiX4, in the gas", "Ions by the loss of NMe2 from TiF₄₋ₙ(NMe2)ₙ, in the gas", "Ions by the loss of NMe2 from TiCl₄₋ₙ(NMe2)ₙ, in the gas", "Ions by the loss of NMe2 from Ti(NH2)₄₋ₙ(NMe2)ₙ, in the gas", "Ions by the loss of NMe2 from Ti(NMe2)ₙ, in the gas", "Ions by the loss of NMe2 from Ti(NMe2)₄₋ₙ(OH)ₙ, in the gas"], "method": {"program": "PySCF 2.15.1, with density fitting. Our own code converges most of its orbitals, by direct minimisation, moves the atoms, and does some of its sums in a faster order.", "structures": "Relaxed in ωB97X-D3(BJ) and def2-TZVP (def2-SVP on C and H past 12 atoms), with core potentials beyond Kr, and with diffuse s and p functions for an anion. Differences of its forces gave the harmonic vibrations. Hirshfeld's charges and spins rest on spherical, spin-restricted Hartree–Fock atoms in their ground configurations, with fractional fillings.", "search": "A neutral's shapes, conformers and spins were searched with the learned potential OrbMol-v2, and then with DFT. Each ion was relaxed in its likely spins, first in def2-SVP, from the neutral's structure, from forms that the potential proposed and, with up to 8 atoms, from stretched and bent ones. NMe2⁺ also started with a hydrogen moved on to the radical's N, O or S. An ion is given in the lowest form that any start reached, even if its bonds changed. Other isomers weren't searched for, and may lie lower.", "energies": "Differences of single points on those structures, with all electrons and scalar relativity (X2C), in x2c-TZVPPall with diffuse s, p and d functions (on H, x2c-TZVPall with a diffuse s). Each electronic state is the lowest found in ωB97X-D3(BJ), and the other methods start from it. Open shells are unrestricted, and so is a singlet where that was found to lower it. The main method is ωB97M-V, whose VV10 term is added after convergence, and B2GP-PLYP is a double hybrid. Each species has the spin that is lowest in ωB97M-V, unless all three other functionals put another lower. PBE0, and r²SCAN more so, tend to spread a hole or an extra electron too widely, which makes such ions too stable. An anion counts only if it holds its electron, in ωB97M-V and at its own structure, since the energy of one that doesn't depends on the basis.", "shared_terms": "Every method's value includes the same spin–orbit shift, from two-component X2C with Boettger's screening, in a split-valence basis, with 30% exact and 70% non-collinear Slater exchange, whose spin part is scaled where a transition metal's spin would otherwise change. In tests that scaling itself lowered a state by up to 0.14 eV (2% of an ionisation energy), and which states had it isn't recorded. The shift can also miss much of a degenerate level's lowering, which matters most in small radicals of heavy metals. Adiabatic values and thresholds are for 0 K, with the same unscaled zero-point energies. Vertical ones have none. An affinity is positive where the anion lies below the neutral.", "neutrals_whose_search_was_refined_in_PBE0-D3(BJ)_in_dft": ["Ti(NMe2)4", "Ti(NMe2)3", "NMe2"]}, "checks_against_measurements": ["On 24 measured vertical ionisation energies of transition metals' compounds (d⁰ and d¹⁰ halides and oxides, metallocenes and two carbonyls), ωB97M-V is off by a mean of 0.22 eV (2.3%), which passes the limit of 5% that was set beforehand, as do its trends. It had no case like this one, so this counts as unchecked.", "On 23 measured adiabatic ionisation energies of transition metals' compounds (small oxides, carbonyls, Cp compounds and three monofluorides), ωB97M-V is off by a mean of 0.22 eV (2.9%), which passes the limit of 5% that was set beforehand, as do its trends. It had no case like this one, so this counts as unchecked.", "On 36 measured adiabatic electron affinities of transition metals' compounds (mostly oxides and carbonyls, with only two halides), ωB97M-V is off by a mean of 0.20 eV (9.8%), which passes the limit of 12% that was set beforehand, as do its trends. It had no case like this one, so this counts as unchecked.", "On 14 measured vertical detachment energies (two thirds of them of metal halides' closed-shell anions), ωB97M-V is off by a mean of 0.13 eV (2.7%), but that is too few to judge. It gave no value for 1 more. Its mean signed error is -2.0%, and its largest is 0.22 eV. Its differences between related molecules are 17% off, and 5 of the 5 that are clearly not zero have the right sign. The other methods' mean errors are PBE0-D3(BJ) 11.1% on 14, r²SCAN-D4 15.0% on 14, B2GP-PLYP-D3(BJ) 5.4% on 14, CCSD(T) 1.2% on 14.", "On 16 measured thresholds of dissociative ionisation (of halomethanes, three hydrides and three carbonyls), ωB97M-V is off by a mean of 0.25 eV (2.1%), which passes the limit of 3% that was set beforehand, as do its trends. It had no case like this one, so this counts as unchecked.", "Vertical affinities and the other thresholds have no check of their own."], "check_of_the_search": "120 of these molecules, of up to 25 atoms, were drawn at random and calculated again from other starts, with twice the search. Of 63 main-group ones, 59 kept their ionisation energies and adiabatic affinity within 0.05 eV (about 0.5% of an ionisation energy), and in 1 a value changed by over 0.2 eV or only one search found the ion. Of 57 with a transition metal, 54 kept their ionisation energies and adiabatic affinity within 0.05 eV (about 0.5% of an ionisation energy), and in none a value changed by over 0.2 eV or only one search found the ion.", "check_in_a_second_code": "Psi4 1.11 repeated ωB97M-V's single points for 56 small molecules drawn at random, from its own first guess and with no search for the electronic state. Of 99 adiabatic ionisation energies and affinities, 88 agree within 0.02 eV (about 0.2% of an ionisation energy, or 1% of an affinity), and 9 differ by over 0.1 eV. In 8 of those Psi4's total energies are the higher, as they would be if it stopped in a higher state. The median difference is 0.3 meV. ", "doubts": ["For 53 smaller compounds of Ti(IV), ωB97M-V's adiabatic affinities were a median 0.24 eV (14%) above CCSD(T)'s, its covalent bond energies 0.31 eV (8%) below, and its thresholds of attachment 0.37 eV (15%) below. The double hybrid's medians were within about 0.1 eV.", "Some of these results are doubtful; see the notes after them."], "ionisation": {"vertical_ionisation_energy": {"eV": {"ωB97M-V": 7.5, "PBE0-D3(BJ)": 7.12, "r²SCAN-D4": 6.79, "B2GP-PLYP-D3(BJ)": 7.41}, "agreement": "They agree on its sign, and span 0.71 eV (9% of ωB97M-V's).", "of_which_eV": {"spin–orbit": 0.0}}, "adiabatic_ionisation_energy": {"eV": {"ωB97M-V": 6.81, "PBE0-D3(BJ)": 6.64, "r²SCAN-D4": 6.5, "B2GP-PLYP-D3(BJ)": 6.71}, "agreement": "They agree on its sign, and span 0.31 eV (5% of ωB97M-V's).", "of_which_eV": {"zero-point": 0.03, "spin–orbit": 0.0}}, "the_ion's_relaxation_from_the_neutral's_structure_in_ωB97M-V_eV": -0.73, "the_orbital_that_is_emptied_in_ωB97M-V": {"percent_on": {"N 2p": 74, "H 1s": 17, "Ti 3d": 4}, "rms_radius_Å": 2.2, "without_that_electron_it_is_a": "doublet"}}, "attachment": {"adiabatic_electron_affinity": {"eV": {"ωB97M-V": 0.54, "PBE0-D3(BJ)": 0.37, "r²SCAN-D4": 0.13, "B2GP-PLYP-D3(BJ)": 0.12}, "agreement": "They agree on its sign, and span 0.42 eV (78% of ωB97M-V's).", "of_which_eV": {"zero-point": 0.15, "spin–orbit": 0.0}}, "anion's_vertical_detachment_energy": {"eV": {"ωB97M-V": 1.06, "PBE0-D3(BJ)": 0.86, "r²SCAN-D4": 0.55, "B2GP-PLYP-D3(BJ)": 0.59}, "agreement": "They agree on its sign, and span 0.51 eV (48% of ωB97M-V's).", "of_which_eV": {"spin–orbit": 0.0}}, "the_extra_electron's_orbital_in_the_relaxed_anion_in_ωB97M-V": {"percent_on": {"Ti 3d": 93}, "rms_radius_Å": 1.1, "without_that_electron_it_is_a": "singlet"}, "notes": ["At the neutral's structure, Ti(NMe2)4⁻ isn't bound in these calculations, so no vertical affinity is given."]}, "breaking": {"a_threshold_is": "The least energy that an electron has to bring, for two parts at rest in their lowest forms. An ion can appear later than that, since no barrier or rate of breaking is calculated, and attachment happens only at the molecule's resonances, which aren't calculated either. A negative threshold means that the step gives out energy. To break a bond into neutrals or an ion pair, an electron usually has to excite the molecule first, which can take several eV more than the energy given. Only the breaks that are listed were calculated, and another, such as one within a ligand or the loss of H2 or HX, may need less.", "breaks": [{"parts": [{"species": "Ti(NMe2)3", "name": "tris(dimethylamido)titanium", "spins": {"Ti(NMe2)3": "doublet", "Ti(NMe2)3⁺": "singlet", "Ti(NMe2)3⁻": "triplet"}, "in_ωB97M-V_eV": {"adiabatic ionisation energy": 5.76, "adiabatic electron affinity": 0.04}}, {"species": "NMe2", "name": "dimethylaminyl radical", "spins": {"NMe2": "doublet", "NMe2⁺": "singlet", "NMe2⁻": "singlet"}, "in_ωB97M-V_eV": {"adiabatic ionisation energy, to NMe2⁺ (rearranged)": 5.76, "adiabatic electron affinity": 0.47}, "notes": ["NMe2⁺ has 1 stretched or broken C–H bond (1.97 Å) and 1 new N–H contact at a bonding distance (1.02 Å).", "In the search's def2-SVP, the lowest form with the neutral's bonds is a triplet 3.2 eV higher, which may not be a minimum."]}], "thresholds": [{"bond dissociation energy at 0 K": "Ti(NMe2)4 → Ti(NMe2)3 + NMe2", "eV": {"ωB97M-V": 3.25, "PBE0-D3(BJ)": 3.25, "r²SCAN-D4": 3.33, "B2GP-PLYP-D3(BJ)": 3.64}, "agreement": "They agree on its sign, and span 0.39 eV (12% of ωB97M-V's).", "of_which_eV": {"zero-point": -0.13, "spin–orbit": 0.0}}, {"dissociative ionisation": "e⁻ + Ti(NMe2)4 → Ti(NMe2)3⁺ + NMe2 + 2 e⁻", "eV": {"ωB97M-V": 9.01, "PBE0-D3(BJ)": 8.86, "r²SCAN-D4": 8.73, "B2GP-PLYP-D3(BJ)": 8.93}, "agreement": "They agree on its sign, and span 0.28 eV (3% of ωB97M-V's).", "of_which_eV": {"zero-point": -0.05, "spin–orbit": 0.0}, "dissociation_energy_of_Ti(NMe2)4⁺_into_these_in_ωB97M-V_eV": 2.2}, {"dissociative ionisation": "e⁻ + Ti(NMe2)4 → Ti(NMe2)3 + NMe2⁺ (rearranged) + 2 e⁻", "eV": {"ωB97M-V": 9.01, "PBE0-D3(BJ)": 9.14, "r²SCAN-D4": 9.32, "B2GP-PLYP-D3(BJ)": 9.37}, "agreement": "They agree on its sign, and span 0.36 eV (4% of ωB97M-V's).", "of_which_eV": {"zero-point": 0.02, "spin–orbit": 0.0}, "dissociation_energy_of_Ti(NMe2)4⁺_into_these_in_ωB97M-V_eV": 2.2}, {"dissociative attachment": "e⁻ + Ti(NMe2)4 → Ti(NMe2)3⁻ + NMe2", "eV": {"ωB97M-V": 3.22, "PBE0-D3(BJ)": 3.18, "r²SCAN-D4": 3.32, "B2GP-PLYP-D3(BJ)": 3.68}, "agreement": "They agree on its sign, and span 0.50 eV (16% of ωB97M-V's).", "of_which_eV": {"zero-point": -0.27, "spin–orbit": 0.0}, "dissociation_energy_of_Ti(NMe2)4⁻_into_these_in_ωB97M-V_eV": 3.76}, {"dissociative attachment": "e⁻ + Ti(NMe2)4 → Ti(NMe2)3 + NMe2⁻", "eV": {"ωB97M-V": 2.79, "PBE0-D3(BJ)": 2.86, "r²SCAN-D4": 2.93, "B2GP-PLYP-D3(BJ)": 3.17}, "agreement": "They agree on its sign, and span 0.38 eV (14% of ωB97M-V's).", "of_which_eV": {"zero-point": -0.21, "spin–orbit": 0.0}, "dissociation_energy_of_Ti(NMe2)4⁻_into_these_in_ωB97M-V_eV": 3.33}, {"ion pair": "e⁻ + Ti(NMe2)4 → Ti(NMe2)3⁺ + NMe2⁻ + e⁻", "eV": {"ωB97M-V": 8.54, "PBE0-D3(BJ)": 8.46, "r²SCAN-D4": 8.33, "B2GP-PLYP-D3(BJ)": 8.47}, "agreement": "They agree on its sign, and span 0.21 eV (2% of ωB97M-V's).", "of_which_eV": {"zero-point": -0.13, "spin–orbit": 0.0}}]}], "notes": ["In ωB97M-V the lowest dissociative ionisation here is e⁻ + Ti(NMe2)4 → Ti(NMe2)3⁺ + NMe2 + 2 e⁻, at 9.01 eV. It's the lowest in the other methods too.", "In ωB97M-V the lowest dissociative attachment here is e⁻ + Ti(NMe2)4 → Ti(NMe2)3 + NMe2⁻, at 2.79 eV. It's the lowest in the other methods too."]}, "structures": [{"species": "Ti(NMe2)4", "spin": "singlet", "in_ωB97X-D3(BJ)": {"parts": [{"part": "Ti", "count": 1, "Hirshfeld_charge_e": 0.51}, {"part": "NMe2", "count": 4, "distances_Å": {"Ti–N": 1.897}, "Hirshfeld_charge_e": -0.13}], "angles_degrees": {"N–Ti–N": [109, 110]}, "zero_point_energy_eV": 8.939, "atoms_Å": "Ti 0.000 0.000 0.000; C -1.337 -0.562 -2.481; N -1.514 -0.037 -1.142; C -2.878 0.344 -0.851; H -1.967 -1.456 -2.659; H -1.598 0.187 -3.255; H -0.287 -0.858 -2.644; H -3.237 1.134 -1.540; H -2.956 0.727 0.177; H -3.572 -0.515 -0.946; C 0.139 -2.871 -0.084; N 0.923 -1.653 -0.117; C 2.338 -1.887 -0.296; H 0.431 -3.526 0.761; H -0.933 -2.637 0.030; H 0.254 -3.461 -1.016; H 2.884 -0.933 -0.322; H 2.548 -2.422 -1.244; H 2.758 -2.501 0.527; C 1.126 2.198 -1.739; N 1.156 1.409 -0.528; C 2.189 1.821 0.401; H 0.321 1.850 -2.403; H 2.083 2.131 -2.294; H 0.946 3.271 -1.524; H 2.154 1.204 1.315; H 3.202 1.715 -0.037; H 2.069 2.879 0.707; C -0.586 -0.657 2.889; N -0.565 0.281 1.789; C -0.987 1.615 2.163; H -0.250 -1.649 2.553; H 0.083 -0.335 3.713; H -1.603 -0.765 3.315; H -0.931 2.295 1.297; H -2.032 1.628 2.533; H -0.347 2.040 2.963"}}, {"species": "Ti(NMe2)4⁺", "spin": "doublet", "⟨S²⟩_in_ωB97M-V": 0.76, "starts_relaxed": {"by the learned potential": 34, "by DFT": 2}, "in_ωB97X-D3(BJ)": {"parts": [{"part": "Ti", "count": 1, "Hirshfeld_charge_e": 0.52, "Hirshfeld_spin": -0.03}, {"part": "NMe2", "count": 1, "distances_Å": {"Ti–N": 2.133}, "Hirshfeld_charge_e": 0.39, "Hirshfeld_spin": 0.93}, {"part": "NMe2", "count": 2, "distances_Å": {"Ti–N": 1.85}, "Hirshfeld_charge_e": 0.03, "Hirshfeld_spin": 0.02}, {"part": "NMe2", "count": 1, "distances_Å": {"Ti–N": 1.855}, "Hirshfeld_charge_e": 0.04, "Hirshfeld_spin": 0.07}], "angles_degrees": {"N–Ti–N": [104, 105, 108, 113]}, "zero_point_energy_eV": 8.968, "atoms_Å": "Ti 0.000 0.000 0.000; C -1.651 -0.592 -2.595; N -1.679 0.067 -1.313; C -2.891 0.796 -1.039; H -2.396 -1.410 -2.596; H -1.942 0.110 -3.397; H -0.659 -1.015 -2.797; H -2.840 1.769 -1.566; H -2.997 0.990 0.036; H -3.777 0.261 -1.419; C 0.021 -2.741 -0.165; N 0.860 -1.580 -0.435; C 2.166 -1.904 -0.980; H 0.486 -3.418 0.573; H -0.960 -2.431 0.242; H -0.172 -3.317 -1.088; H 2.759 -0.991 -1.123; H 2.076 -2.425 -1.951; H 2.720 -2.565 -0.292; C 1.505 1.475 -1.793; N 1.001 1.503 -0.424; C 1.430 2.670 0.328; H 1.168 0.564 -2.318; H 2.609 1.483 -1.817; H 1.140 2.344 -2.368; H 1.076 2.612 1.366; H 2.532 2.732 0.348; H 1.046 3.600 -0.127; C -0.574 -0.963 2.814; N -0.627 0.020 1.744; C -1.237 1.282 2.146; H -0.065 -1.875 2.474; H -0.015 -0.565 3.678; H -1.588 -1.232 3.158; H -1.238 2.005 1.311; H -2.284 1.135 2.467; H -0.686 1.747 2.982"}}, {"species": "Ti(NMe2)4⁻", "spin": "doublet", "⟨S²⟩_in_ωB97M-V": 0.75, "starts_relaxed": {"by the learned potential": 34, "by DFT": 2}, "in_ωB97X-D3(BJ)": {"parts": [{"part": "Ti", "count": 1, "Hirshfeld_charge_e": 0.43, "Hirshfeld_spin": 0.88}, {"part": "NMe2", "count": 4, "distances_Å": {"Ti–N": 1.995}, "Hirshfeld_charge_e": -0.36, "Hirshfeld_spin": 0.03}], "angles_degrees": {"N–Ti–N": [108, 112]}, "zero_point_energy_eV": 8.787, "atoms_Å": "Ti 0.000 0.000 0.000; C -1.108 0.294 -2.809; N -1.404 0.103 -1.414; C -2.763 -0.326 -1.213; H -1.275 -0.626 -3.419; H -1.735 1.091 -3.277; H -0.053 0.588 -2.941; H -3.508 0.428 -1.564; H -2.955 -0.503 -0.141; H -3.004 -1.272 -1.755; C 0.202 -2.903 0.856; N 0.810 -1.819 0.131; C 1.853 -2.285 -0.743; H 0.923 -3.430 1.527; H -0.621 -2.529 1.489; H -0.225 -3.689 0.186; H 2.279 -1.443 -1.316; H 1.495 -3.041 -1.483; H 2.694 -2.768 -0.190; C 1.199 2.573 -1.072; N 1.448 1.290 -0.472; C 2.792 1.191 0.032; H 0.154 2.639 -1.419; H 1.854 2.770 -1.955; H 1.370 3.423 -0.368; H 2.950 0.213 0.518; H 3.562 1.290 -0.772; H 3.033 1.979 0.786; C -0.302 0.030 3.020; N -0.856 0.424 1.752; C -1.889 1.412 1.909; H 0.513 -0.700 2.873; H 0.122 0.889 3.594; H -1.057 -0.446 3.691; H -2.275 1.726 0.924; H -2.759 1.036 2.500; H -1.535 2.332 2.434"}}], "notes_on_the_results": {"doubts": ["The singlet of Ti(NMe2)3⁻ lies too close to its triplet to be sure of its spin.", "In the reference determinant of B2GP-PLYP-D3(BJ), Ti(NMe2)4⁺ at the neutral's structure is a mixture of spins (⟨S²⟩ is 0.96, against 0.75 for a pure doublet), which makes B2GP-PLYP-D3(BJ) less sure."]}, "run_times": ["ωB97X-D3(BJ) relaxations of a neutral species, with its vibrations, and its single points in four functionals and with spin–orbit coupling, and its ions at that structure, its Hartree–Fock orbitals and its dipole in small fields, in PySCF, 2 runs (28 to 37 atoms): 2,725 to 3,797 s each on 16 vCPUs (AMD EPYC).", "search over the ions' shapes, conformers and spins, with the learned potential OrbMol-v2, 3 runs (9 to 37 atoms): 78 to 526 s each on 4 vCPUs (AMD EPYC).", "ωB97X-D3(BJ) relaxations of a cation, with its vibrations, and its single points in four functionals and with spin–orbit coupling, in PySCF, 2 runs (28 to 37 atoms): 1,935 to 5,473 s each on 16 vCPUs (AMD EPYC).", "ωB97X-D3(BJ) relaxations of an anion, with its vibrations, and its single points in four functionals and with spin–orbit coupling, in PySCF, 2 runs (28 to 37 atoms): 4,190 to 4,693 s each on 16 vCPUs (AMD EPYC).", "ωB97X-D3(BJ) relaxations of a neutral species, with its vibrations, and its single points in four functionals and with spin–orbit coupling, and its ions at that structure, its Hartree–Fock orbitals and its dipole in small fields, in PySCF (9 atoms): 333 s on 4 vCPUs (AMD EPYC).", "ωB97X-D3(BJ) relaxations of a cation, with its vibrations, and its single points in four functionals and with spin–orbit coupling, in PySCF (9 atoms): 185 s on 4 vCPUs (Intel Xeon).", "ωB97X-D3(BJ) relaxations of an anion, with its vibrations, and its single points in four functionals and with spin–orbit coupling, in PySCF (9 atoms): 236 s on 4 vCPUs (AMD EPYC)."]}